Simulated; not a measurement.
{"material": "amorphous Si₀.₇Y₀.₃O₁.₈₅ on InAlAs₂", "family": "amorphous insulators on silicon, germanium and other cubic channels", "design": {"channel": "InAlAs2", "host": "Si", "guest": "Y", "share": 0.3, "nitrogen": 0}, "what": "one cell of amorphous Si₀.₇Y₀.₃O₁.₈₅", "formula": "Y12O74Si28", "method": "Quenched from the melt with the learned potential PET-MAD, which also gave the vibrations, and relaxed with its cell in r²SCAN (our DFT code). The gap with vibrations is from one snapshot, so its difference from the gap at rest is noisy. A gap is at Γ. It passes over one filled level for every 20 anions, and up to as many empty ones that are spread over fewer than ten atoms. The optical permittivity is from r²SCAN in VASP.", "check_against_measurements": {"summary": "This method failed its check, against internal photoemission from one group on 12 channels and photoemission from seven groups on silicon. Between channels, a change in the insulator's conduction edge over the channel's valence edge was 0.68 eV off (root mean square), where 0.5 was allowed and predicting no change gives 0.70. A change of insulator was 0.69 eV off for electrons, against 0.64, and 0.87 for holes, against 0.92. Without silica, both were about twice as far off as predicting no change. Against internal photoemission, the conduction edges of insulators other than silica lay 0.5 eV too low on silicon, on average, and 0.5 eV too high on germanium. Barriers for holes were 0.7 eV too high on average, and Al₂O₃'s and HfO₂'s on silicon 0.9 to 2.3 eV too high. Nine of the alloy channels weren't compared, SiGe among them. The channel's gap, which the barrier for electrons subtracts, is unchecked, as are the density, the permittivity and the bonds.", "properties": {}}, "caveats": ["By our own rule, a cell is partly crystallised if its cations' strongest Bragg peak is over half a perfect crystal's. Glassy ones have 0.15 to 0.4 of it, and some lie between.", "The hybrid's gaps of these glasses can miss those of real films by about 2 eV either way. Silica's is 9.9 eV against a measured 8.9 (Afanas'ev and Stesmans, 2000)."], "quench_ps": 13.8, "partly_crystallised": false, "density_g_cm3": 3.129, "optical_permittivity_zz": 2.602, "gap_ev": {"r2scan": 4.845, "hse06": 5.959, "dielectric_dependent_pbe0": 8.044, "dielectric_dependent_pbe0_with_vibrations": 7.554}, "cations": {"Si": {"anions_around": 4.036, "median_bond_angstrom": 1.626}, "Y": {"anions_around": 6.583, "median_bond_angstrom": 2.326}}, "largest_force_left_ev_angstrom": 0.051, "structure_from_learned_potential": {"lattice_angstrom": [[11.78, 0.0, 0.0], [0.0, 11.78, 0.0], [0.0, 0.0, 11.78]], "sites_fractional": [["Y", 0.3678, 0.2716, 0.8607], ["Si", 0.5056, 0.7697, 0.1613], ["Si", 0.6647, 0.6717, 0.8414], ["Si", 0.7672, 0.2497, 0.242], ["Si", 0.2677, 0.9972, 0.734], ["O", 0.5392, 0.6736, 0.5137], ["O", 0.7304, 0.3252, 0.3527], ["O", 0.7411, 0.4052, 0.9825], ["Si", 0.0559, 0.3819, 0.8147], ["O", 0.2374, 0.2895, 0.5843], ["O", 0.2193, 0.7746, 0.2428], ["O", 0.4651, 0.2836, 0.7146], ["Si", 0.236, 0.7879, 0.3762], ["O", 0.065, 0.1283, 0.1263], ["O", 0.5908, 0.4964, 0.1394], ["O", 0.0392, 0.0951, 0.916], ["O", 0.2045, 0.8817, 0.7776], ["O", 0.1786, 0.6744, 0.4368], ["O", 0.6456, 0.2521, 0.1694], ["Si", 0.1765, 0.1727, 0.5562], ["O", 0.9422, 0.3547, 0.887], ["Y", 0.7674, 0.3235, 0.5391], ["Si", 0.4598, 0.6733, 0.4006], ["Si", 0.3158, 0.3159, 0.2802], ["O", 0.2075, 0.0607, 0.6302], ["O", 0.2467, 0.5293, 0.6856], ["Y", 0.289, 0.4481, 0.5206], ["O", 0.8073, 0.7309, 0.2554], ["O", 0.1161, 0.4977, 0.8609], ["Si", 0.1545, 0.4812, 0.2025], ["O", 0.009, 0.0444, 0.363], ["Y", 0.6901, 0.961, 0.9541], ["Si", 0.8747, 0.0454, 0.3773], ["O", 0.3373, 0.4561, 0.8878], ["O", 0.0289, 0.3929, 0.6807], ["O", 0.3661, 0.7723, 0.4176], ["O", 0.7575, 0.7343, 0.4808], ["Y", 0.8157, 0.6681, 0.6389], ["O", 0.8638, 0.3096, 0.1703], ["Y", 0.4194, 0.4961, 0.0582], ["O", 0.7991, 0.6668, 0.8327], ["Si", 0.9913, 0.4973, 0.6021], ["O", 0.3991, 0.967, 0.7281], ["Si", 0.5124, 0.6261, 0.6397], ["Si", 0.1559, 0.162, 0.9033], ["O", 0.9614, 0.8758, 0.8659], ["O", 0.8041, 0.1214, 0.2859], ["O", 0.5244, 0.7052, 0.2819], ["O", 0.4946, 0.3092, 0.9941], ["Si", 0.2089, 0.1116, 0.1383], ["Si", 0.1452, 0.0216, 0.3634], ["O", 0.9163, 0.8185, 0.6719], ["O", 0.0014, 0.616, 0.668], ["O", 0.407, 0.3785, 0.1973], ["O", 0.2249, 0.202, 0.0141], ["O", 0.9616, 0.7099, 0.4074], ["Si", 0.432, 0.9957, 0.0808], ["O", 0.8573, 0.4843, 0.5695], ["O", 0.1951, 0.0128, 0.2397], ["O", 0.199, 0.13, 0.428], ["O", 0.1479, 0.2786, 0.8271], ["O", 0.2128, 0.4088, 0.3073], ["O", 0.6076, 0.5792, 0.9335], ["O", 0.2694, 0.2065, 0.2191], ["O", 0.9589, 0.0278, 0.6945], ["O", 0.8506, 0.0543, 0.0272], ["O", 0.387, 0.3113, 0.3969], ["O", 0.0386, 0.1913, 0.5687], ["Si", 0.8899, 0.924, 0.753], ["Si", 0.6762, 0.5124, 0.035], ["Si", 0.5474, 0.3686, 0.65], ["O", 0.6344, 0.6282, 0.7081], ["O", 0.7677, 0.9647, 0.7931], ["O", 0.4206, 0.5413, 0.3928], ["O", 0.6064, 0.7925, 0.864], ["O", 0.8386, 0.913, 0.3739], ["O", 0.2971, 0.0149, 0.0677], ["Si", 0.7644, 0.7261, 0.1285], ["Y", 0.0833, 0.7421, 0.7826], ["Si", 0.2478, 0.5394, 0.8211], ["Y", 0.9215, 0.4335, 0.0604], ["O", 0.8344, 0.8084, 0.0411], ["O", 0.4204, 0.7047, 0.0726], ["O", 0.6372, 0.7755, 0.1094], ["O", 0.027, 0.9233, 0.07], ["O", 0.6718, 0.368, 0.7129], ["O", 0.8456, 0.1082, 0.5012], ["O", 0.8443, 0.2212, 0.6823], ["O", 0.0871, 0.4077, 0.1137], ["O", 0.4241, 0.6965, 0.7091], ["O", 0.2497, 0.5531, 0.1316], ["Si", 0.573, 0.2126, 0.056], ["Si", 0.0611, 0.6172, 0.3959], ["Si", 0.9645, 0.8277, 0.9958], ["Y", 0.5422, 0.396, 0.3304], ["O", 0.1767, 0.9014, 0.4263], ["O", 0.4773, 0.4902, 0.6341], ["O", 0.4941, 0.1143, 0.1127], ["O", 0.2518, 0.6689, 0.8753], ["O", 0.7831, 0.5943, 0.0831], ["O", 0.5858, 0.3443, 0.5187], ["O", 0.2584, 0.098, 0.8345], ["Si", 0.8387, 0.7749, 0.3836], ["Si", 0.9848, 0.0562, 0.0421], ["O", 0.0648, 0.5687, 0.2664], ["O", 0.4622, 0.8993, 0.1779], ["Si", 0.9258, 0.1327, 0.6157], ["Y", 0.7647, 0.2751, 0.8479], ["Y", 0.2215, 0.726, 0.0759], ["Y", 0.4173, 0.8229, 0.8343], ["O", 0.0617, 0.5045, 0.4819], ["O", 0.6521, 0.1585, 0.9543], ["O", 0.4919, 0.9511, 0.9659], ["O", 0.0465, 0.7192, 0.9853]]}, "structure_after_r2scan": {"lattice_angstrom": [[12.198, 0.247, -0.276], [0.247, 11.247, -0.061], [-0.276, -0.061, 11.76]], "sites_fractional": [["Y", 0.3716, 0.267, 0.8572], ["Si", 0.5181, 0.7658, 0.1732], ["Si", 0.6719, 0.6492, 0.8454], ["Si", 0.7588, 0.2551, 0.2561], ["Si", 0.2705, 0.9888, 0.7185], ["O", 0.5563, 0.6566, 0.5245], ["O", 0.7171, 0.3208, 0.3702], ["O", 0.7329, 0.3823, 0.9894], ["Si", 0.0569, 0.4095, 0.8125], ["O", 0.2311, 0.2955, 0.5745], ["O", 0.2574, 0.7659, 0.2561], ["O", 0.4655, 0.255, 0.7163], ["Si", 0.2547, 0.7821, 0.3897], ["O", 0.0787, 0.1388, 0.1104], ["O", 0.5883, 0.4924, 0.143], ["O", 0.0535, 0.0943, 0.8963], ["O", 0.1808, 0.891, 0.7421], ["O", 0.1938, 0.6655, 0.442], ["O", 0.6381, 0.2504, 0.1818], ["Si", 0.1844, 0.1676, 0.5509], ["O", 0.946, 0.3905, 0.8729], ["Y", 0.7656, 0.3155, 0.5532], ["Si", 0.4719, 0.6696, 0.4119], ["Si", 0.3146, 0.3125, 0.2776], ["O", 0.2602, 0.0551, 0.5976], ["O", 0.2499, 0.5472, 0.6841], ["Y", 0.2888, 0.4564, 0.5179], ["O", 0.8346, 0.7486, 0.2424], ["O", 0.1225, 0.5319, 0.8512], ["Si", 0.1547, 0.4947, 0.1905], ["O", 0.0007, 0.0165, 0.339], ["Y", 0.6701, 0.9397, 0.9534], ["Si", 0.8777, 0.0446, 0.3759], ["O", 0.3397, 0.4591, 0.8867], ["O", 0.0428, 0.415, 0.675], ["O", 0.3793, 0.771, 0.4441], ["O", 0.7817, 0.6981, 0.4533], ["Y", 0.7873, 0.6679, 0.6326], ["O", 0.8514, 0.3285, 0.2065], ["Y", 0.4191, 0.4946, 0.0645], ["O", 0.7996, 0.6413, 0.8358], ["Si", 0.9829, 0.5149, 0.595], ["O", 0.3922, 0.9426, 0.7516], ["Si", 0.5164, 0.6052, 0.6455], ["Si", 0.1628, 0.1674, 0.8892], ["O", 0.9309, 0.8534, 0.8408], ["O", 0.7998, 0.1163, 0.2828], ["O", 0.5328, 0.7023, 0.2962], ["O", 0.4951, 0.3094, 0.9935], ["Si", 0.2135, 0.1024, 0.1314], ["Si", 0.1338, 0.0145, 0.3516], ["O", 0.7717, 0.8503, 0.6757], ["O", 0.98, 0.6467, 0.6558], ["O", 0.4054, 0.3701, 0.1997], ["O", 0.2387, 0.1827, 0.0049], ["O", 0.985, 0.7417, 0.4032], ["Si", 0.4348, 0.9905, 0.0907], ["O", 0.8558, 0.4795, 0.5724], ["O", 0.1832, 0.0006, 0.2288], ["O", 0.1627, 0.1377, 0.4164], ["O", 0.1502, 0.3015, 0.839], ["O", 0.2149, 0.4141, 0.2948], ["O", 0.6088, 0.5711, 0.9391], ["O", 0.2743, 0.1937, 0.2183], ["O", 0.9362, 0.9926, 0.6724], ["O", 0.8901, 0.2013, 0.0014], ["O", 0.3791, 0.3046, 0.3997], ["O", 0.066, 0.1591, 0.6122], ["Si", 0.8461, 0.934, 0.7496], ["Si", 0.6737, 0.497, 0.044], ["Si", 0.5454, 0.3365, 0.6516], ["O", 0.6342, 0.5974, 0.7164], ["O", 0.7778, 0.025, 0.8311], ["O", 0.4255, 0.5379, 0.3982], ["O", 0.6136, 0.7817, 0.8604], ["O", 0.8284, 0.9172, 0.3993], ["O", 0.3011, 0.9859, 0.0747], ["Si", 0.7711, 0.7202, 0.1265], ["Y", 0.089, 0.7444, 0.785], ["Si", 0.2546, 0.5519, 0.8198], ["Y", 0.9149, 0.3955, 0.0588], ["O", 0.8255, 0.7988, 0.0265], ["O", 0.4312, 0.7072, 0.0798], ["O", 0.6433, 0.7726, 0.1196], ["O", 0.9413, 0.9738, 0.0389], ["O", 0.6663, 0.3365, 0.7178], ["O", 0.877, 0.1305, 0.4924], ["O", 0.8646, 0.2157, 0.6906], ["O", 0.0807, 0.4211, 0.1052], ["O", 0.4313, 0.6842, 0.7101], ["O", 0.247, 0.5612, 0.1197], ["Si", 0.5684, 0.2091, 0.0659], ["Si", 0.0707, 0.6305, 0.3933], ["Si", 0.944, 0.8439, 0.9806], ["Y", 0.5359, 0.3771, 0.343], ["O", 0.1827, 0.8997, 0.4248], ["O", 0.4751, 0.468, 0.6342], ["O", 0.4789, 0.1211, 0.1162], ["O", 0.2649, 0.6864, 0.8805], ["O", 0.7794, 0.5797, 0.0918], ["O", 0.5814, 0.3109, 0.5227], ["O", 0.2518, 0.1069, 0.8062], ["Si", 0.8537, 0.7754, 0.3791], ["Si", 0.9871, 0.1043, 0.0164], ["O", 0.0772, 0.5914, 0.2608], ["O", 0.4783, 0.9032, 0.1945], ["Si", 0.9419, 0.124, 0.6214], ["Y", 0.7694, 0.2383, 0.8573], ["Y", 0.233, 0.753, 0.0846], ["Y", 0.4259, 0.796, 0.8531], ["O", 0.0487, 0.5185, 0.4759], ["O", 0.6477, 0.1362, 0.9795], ["O", 0.4923, 0.9397, 0.9781], ["O", 0.0595, 0.7705, 0.9943]]}, "run_times": ["r²SCAN and HSE06 on the channel's crystal in our DFT code (8 atoms): 322 s on 16 vCPUs (Intel Xeon).", "melt, quench and vibrations of the glass with PET-MAD, 6 runs (114 atoms): 1,018 to 1,078 s each on 4 vCPUs (Intel Xeon).", "r²SCAN relaxation of the glass in our DFT code, 6 runs (114 atoms): 362 to 572 s each on 16 vCPUs (AMD EPYC, Intel Xeon).", "levels of the glass in our DFT code, once with HSE06 and twice with dielectric-dependent PBE0, 6 runs (114 atoms): 192 to 746 s each on 16 vCPUs (AMD EPYC, Intel Xeon).", "melt and quench of the insulator on the channel with PET-MAD, 10 runs (251 atoms): 737 to 5,309 s each on 16 vCPUs (AMD EPYC, Intel Xeon).", "r²SCAN relaxation of the stack in our DFT code, 10 runs (251 atoms): 177 to 470 s each on 16 vCPUs (AMD EPYC, Intel Xeon)."]}